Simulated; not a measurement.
{"formula": "BaB2O4", "space_group": "R3c", "property": "surface energy and band edges", "of": {"face": "(1 0 -1 4)", "terminations": ["O, with Ba at 0.12 Å beneath it as cut", "Ba, with O at 0.57 Å beneath it as cut"]}, "method": {"name": "r²SCAN on a slab", "program": "dft"}, "notes": ["The cut breaks 10.5 Ba–O (2.63 to 3.05 Å) bonds per nm², for the two new faces together.", "The slab's two sides differ, so its energy and stress are their means, and any pair of numbers is in the order of the terminations.", "The slab is bare and stoichiometric. A learned potential (PET-OMat) chose its cut.", "The remaining notes are on the crystal's structure and ground state.", "A real form can lie above another if it is made at high pressure or temperature. DFT can also misrank two forms, as r²SCAN puts rutile above anatase, and hcp Co above bcc.", "The gap in r²SCAN is typically 20 to 30% too narrow, by our tests."], "caution": "Some of these results are doubtful; see the notes after them.", "values": {"mean_surface_energy_J_per_m2": null, "ionisation_energy_eV": null, "electron_affinity_eV": null}, "structure": {"cell": {"a": 12.57, "c": 12.701}, "sites": [["Ba", "18b", 0.0032, 0.3601, 0], ["B", "18b", 0.1232, 0.0221, 0.1382], ["B", "18b", 0.1296, 0.0426, 0.8761], ["O", "18b", 0.0218, 0.1186, 0.6357], ["O", "18b", 0.0413, 0.1241, 0.3782], ["O", "18b", 0.1417, 0.4288, 0.8116], ["O", "18b", 0.1696, 0.4177, 0.5374]], "relaxed_in": "r²SCAN", "starting_structure": "a measured one from the Crystallography Open Database", "slab": {"atoms": 252, "thickness_A": 18.3, "surface_cell": {"a": 12.57, "b": 15.12, "gamma": 90.0}}}, "ground_state": {"method": "r²SCAN", "program": "dft", "energy_above_hull_meV_per_atom": 8, "magnetic_order": "none"}, "notes_on_the_results": {"notes": ["As cut, the slab has an electric field inside, from a polar cut or from charge that passes between its sides, and it wasn't relaxed. Another termination of this face needn't have one. Such a field tilts a slab's levels, and makes its energy depend on its thickness. So its figures are unreliable, and none is given as a value.", "The remaining notes are on the crystal's structure and ground state.", "The crystal lies 8 meV per atom above another structure of this formula, one from our own calculations in space group P2_1/c."], "on_the_method": {"known_error": "None applies, since it gives no value."}}, "run_times": {"this_property": ["The learned potential PET-OMat, first guess at the structure, which DFT may not use (42 atoms): 14 s on 4 vCPUs (AMD EPYC).", "The learned potential PET-OMat, screening and relaxations of candidate slabs, 7 runs: from 16 s (at most 128 atoms) to 14 min (at most 200 atoms, 4 faces) on 16 vCPUs, summing to 50 min.", "r²SCAN single point, 14 runs: from 20 s (84 atoms, 4 k-points, cell with vacuum) to 13 min (252 atoms, 20 k-points, cell with vacuum) on 16 vCPUs (AMD EPYC), summing to 50 min.", "r²SCAN single point (42 atoms, 42 k-points): 85 s on 4 vCPUs (AMD EPYC).", "r²SCAN single point, 4 runs (42 atoms): from 26 s (24 k-points) to 46 s (32 k-points) on 4 vCPUs, summing to 2.5 min.", "r²SCAN relaxation in a fixed cell, 3 runs (4 k-points, cell with vacuum): from 48 s (84 atoms, 8 steps) to 77 s (126 atoms, 7 steps) on 16 vCPUs (AMD EPYC), summing to 3.4 min.", "r²SCAN single point with band energies (126 atoms, 6 k-points, bands at 17 k-points, cell with vacuum): 2.7 min on 16 vCPUs (AMD EPYC).", "r²SCAN single point with band energies (42 atoms, 3×3×3 k-mesh, bands at 1 k-point): 27 s on 4 vCPUs (AMD EPYC).", "HSE06 single point with band energies (42 atoms, 3×3×3 k-mesh, bands at 1 k-point): 74 s on 16 vCPUs (AMD EPYC).", "HSE06 single point (84 atoms, 4 k-points, cell with vacuum): 2.4 min on 16 vCPUs (AMD EPYC).", "Together these used 30 vCPU-hours.", "These runs were for 8 cuts of its faces together."]}}